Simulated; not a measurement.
{"formula": "Na3Ca2YbBiSb2", "space_group": "Amm2", "property": "band gap", "method": {"name": "HSE06, without phonons or spin–orbit coupling, but for the values that name the coupling", "program": "dft", "known_error": "In our tests on two compounds of divalent ytterbium, HSE06's gap without spin–orbit coupling was 0.3 and 0.85 eV narrower than the measured one."}, "notes": ["The change that spin–orbit coupling makes to the gap is from HSE06 made self-consistent with it.", "HSE06 puts ytterbium's filled 4f levels too high, so a gap that starts from them is too narrow, and far too narrow with the coupling.", "The remaining notes are on the crystal's structure and ground state.", "r²SCAN binds trivalent Yb too weakly, by about 0.6 eV for each Yb atom beyond its usual error, and divalent YbCl₂ by 0.4, in our tests against measurement.", "r²SCAN puts ytterbium's filled 4f states too high, so the real gap may be much wider than r²SCAN's."], "caution": "Some of these results are doubtful; see the notes after them.", "structure": {"cell": {"a": 4.686, "b": 13.768, "c": 7.995}, "sites": [["Na", "2a", 0, 0, 0], ["Na", "4d", 0, 0.1237, 0.3665], ["Ca", "4e", 0.5, 0.2104, 0.0331], ["Yb", "2b", 0.5, 0, 0.6614], ["Bi", "2b", 0.5, 0, 0.2476], ["Sb", "4d", 0, 0.1648, 0.7429]], "relaxed_in": "r²SCAN+rVV10", "starting_structure": "a calculated one from the Open Quantum Materials Database"}, "values": {"band_gap_eV": 1.1, "gap_type": "direct", "valence_top_at": "Γ", "conduction_bottom_at": "Γ", "least_direct_gap_eV": 1.1, "band_gap_with_spin_orbit_eV": 0.79, "least_direct_gap_with_spin_orbit_eV": 0.79}, "ground_state": {"method": "r²SCAN+rVV10", "program": "dft", "energy_above_hull_meV_per_atom": 28, "band_gap_eV": 0.11, "band_gap_with_spin_orbit_eV": 0.0, "magnetic_order": "none"}, "notes_on_the_results": {"notes": ["In so narrow a gap the coupling may have inverted the bands, which this calculation doesn't check.", "The remaining notes are on the crystal's structure and ground state.", "Spin–orbit coupling takes the ground state's density of states at the Fermi level from 0.00 to 4.17 per eV per atom."]}, "run_times": {"this_property": ["HSE06 single point with band energies, 3 runs (9 atoms): from 47 s (36 k-points, bands at 5 k-points) to 4.0 min (60 k-points, bands at 4 k-points) on 16 vCPUs, summing to 6.0 min.", "HSE06+SOC single point with band energies, 2 runs (9 atoms, 36 k-points): 9.5 min (bands at 5 k-points) and 11 min (bands at 1 k-point) on 16 vCPUs (Intel Xeon).", "Together these used 7.0 vCPU-hours."]}}